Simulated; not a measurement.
{"formula": "Na3Pa2NpSe6", "space_group": "C2/m", "property": "Mössbauer parameters", "of": {"nucleus": "237Np"}, "method": {"name": "r²SCAN+rVV10", "program": "dft", "known_error": "In our tests its isomer shifts missed 6 measured ones by 6 mm/s on average, of a range of 92."}, "notes": ["The parameters are for atoms at rest. They are calculated with harder PAW data than usual. Velocities are for the γ ray of 59.54 keV. The coupling is eQVzz, for the ground level's tabulated quadrupole moment Q of +3886 mb (Stone, IAEA, INDC(NDS)-0833, 2021).", "The isomer shift is against NpAl₂, from the density at the nucleus by a straight line that is fitted to the measured shifts of 6 sites. So few sites, of which only one is in a metal, make the known error itself unsure. The one of Np(VI) was missed by 16 mm/s when it was left out of the fit. We haven't compared this nucleus's calculated couplings with measured ones.", "Spin–orbit coupling is left out, which can move the gradients at and beside Pa and Np. In our tests it moved some heavy elements' by next to nothing, and Bi's in Bi₂Se₃ by over half.", "The gradients are those of the magnetic state, whose order, uneven filling of the orbitals or slight distortion can give a site a gradient or an asymmetry that the structure's symmetry forbids.", "The remaining notes are on the crystal's structure and ground state.", "Few compounds of Pa have been made, so a missing competing phase is likelier than usual.", "A partly filled 5f shell has several states in r²SCAN, and a calculation can end in one that is up to 0.1 eV per atom above the lowest, with another gap and another ranking of the magnetic orders.", "The ground state's moments on protactinium and neptunium are the spins alone, without the orbital moments that spin–orbit coupling brings. The real moments on protactinium and neptunium, and their order, may be quite different, or they may vanish.", "r²SCAN puts the filled 5f levels of protactinium and neptunium too high and the empty ones too low, which can close a gap, and then makes its magnetic order unreliable.", "r²SCAN+rVV10 can give a metal moments that are too large, or that the real one lacks, and can choose the wrong order."], "caution": "The crystal's structure or ground state is in some doubt; see the notes after the results.", "values": {"sites": {"Np": {"isomer_shift_mm_per_s": 22, "quadrupole_coupling_mm_per_s": null}}}, "structure": {"cell": {"a": 18.498, "b": 4.089, "c": 8.517, "beta": 106.33}, "sites": [["Na", "2a", 0, 0, 0], ["Na", "4i", 0.3351, 0, 0.6564], ["Pa", "4i", 0.3242, 0, 0.1438], ["Np", "2c", 0, 0, 0.5], ["Se", "4i", 0.1654, 0, 0.6019], ["Se", "4i", 0.1628, 0, 0.0923], ["Se", "4i", 0.4911, 0, 0.2498]], "relaxed_in": "r²SCAN+rVV10", "starting_structure": "a calculated one from the Alexandria database"}, "ground_state": {"method": "r²SCAN+rVV10", "program": "dft", "energy_above_hull_meV_per_atom": 20, "magnetic_order": "ferromagnetic", "kind_of_order_is_decided_in_this_method": false}, "notes_on_the_results": {"notes": ["At Np the calculation gives a quadrupole coupling eQVzz of −15.93 mm/s, from Vzz = −8.14 at 50° to its shortest bond (to Se) and η = 0.95, with Vzz in 10²¹ V/m².", "No quadrupole coupling is given as a value, since the f shell may be partly filled, and this calculation can't be relied on for which of its orbitals are filled.", "No hyperfine field is given, since at Np it usually comes mostly from the 5f electrons' orbital moment, which needs spin–orbit coupling.", "The remaining notes are on the crystal's structure and ground state.", "The magnetic order is undecided, since the lowest states are too close to rank with confidence."]}, "run_times": {"this_property": ["r²SCAN+rVV10 single point with electric field gradients, 2 runs (12 atoms, spin-polarised, 800 eV cutoff): 9.8 min (288 k-points) and 18 min (648 k-points) on 16 vCPUs (Intel Xeon)."]}}